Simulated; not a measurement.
{"formula": "Ba4AsSe2I", "space_group": "P2/m", "property": "spin–orbit splittings at the band edges", "method": {"name": "r²SCAN with spin–orbit coupling", "program": "dft", "known_error": "In our tests on 11 semiconductors with no atom heavier than tellurium, r²SCAN's split-off energies were typically 5% under the measured ones (in Carrier and Wei, arXiv:cond-mat/0403409), while its gaps are usually too narrow, and its spin splittings have had only one test against measurement (Sakano et al., arXiv:1205.3005)."}, "notes": ["The bands, and so the gap, were made self-consistent with spin–orbit coupling, with no atom moved.", "The crystal has an inversion, which with time reversal keeps every level twofold, so no band's spins are split."], "caution": "The crystal's structure or ground state is in some doubt; see the notes after the results.", "structure": {"cell": {"a": 8.203, "b": 4.76, "c": 8.281, "beta": 108.81}, "sites": [["Ba", "2m", 0.266, 0, 0.7765], ["Ba", "2n", 0.2519, 0.5, 0.2349], ["As", "1a", 0, 0, 0], ["Se", "1e", 0.5, 0.5, 0], ["Se", "1g", 0.5, 0, 0.5], ["I", "1f", 0, 0.5, 0.5]], "relaxed_in": "r²SCAN+rVV10", "starting_structure": "a calculated one from the Alexandria database"}, "values": {"r²SCAN_gap_without_the_coupling_eV": 0.58, "r²SCAN_gap_with_the_coupling_eV": 0.55, "valence_top_at": "Γ", "conduction_bottom_at": "Γ", "valence_spin_splitting_meV": 0, "valence_spin_splitting_coefficient_α_eV_Å": 0, "conduction_spin_splitting_meV": 0, "conduction_spin_splitting_coefficient_α_eV_Å": 0}, "ground_state": {"method": "r²SCAN+rVV10", "program": "dft", "energy_above_hull_meV_per_atom": 55, "magnetic_order": "none"}, "notes_on_the_results": {"notes": ["Without the coupling, neither edge is a threefold level that lies clear of the other bands, so no split-off energy is given.", "The remaining notes are on the crystal's structure and ground state.", "At its size, the gap in r²SCAN+rVV10 is typically 20 to 40% too narrow, by our tests, and can be under half the real one."]}, "run_times": {"this_property": ["r²SCAN single point, 2 runs (8 atoms): 9 s (32 k-points) and 29 s (120 k-points) on 4 vCPUs (Intel Xeon).", "r²SCAN single point with band energies (8 atoms, 80 k-points, bands at 137 k-points): 24 s on 16 vCPUs (Intel Xeon).", "r²SCAN single point with band energies (8 atoms, 80 k-points, bands at 5 k-points): 13 s on 4 vCPUs (Intel Xeon).", "r²SCAN+SOC single point with band energies (8 atoms, 54 k-points, with a search for the band edges over many further k-points): 16 s on 16 vCPUs (Intel Xeon).", "Together these used 14 vCPU-minutes."]}}